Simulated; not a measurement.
{"formula": "GeTaS3", "space_group": "Pnma", "property": "band gap", "method": {"name": "HSE06, without phonons or spin–orbit coupling, but for the values that name the coupling", "program": "dft", "known_error": "In our tests HSE06 closed several narrow gaps, of up to 0.3 eV, and an optical one of 0.75 eV. A zero can also be false where the real crystal has a lower symmetry."}, "notes": ["The calculation keeps the crystal's symmetry, so it could miss a gap that needs orbitals or charges to order, or atoms to pair."], "structure": {"cell": {"a": 14.736, "b": 3.401, "c": 9.172}, "sites": [["Ge", "4c", 0.1926, 0.25, 0.133], ["Ta", "4c", 0.4419, 0.25, 0.8853], ["S", "4c", 0.1809, 0.25, 0.3958], ["S", "4c", 0.4184, 0.25, 0.6113], ["S", "4c", 0.4392, 0.25, 0.1524]], "relaxed_in": "r²SCAN+rVV10", "starting_structure": "a calculated one from the Alexandria database"}, "values": {"band_gap_eV": 0.0, "band_gap_with_spin_orbit_eV": 0.0}, "ground_state": {"method": "r²SCAN+rVV10", "program": "dft", "energy_above_hull_meV_per_atom": 96, "band_gap_eV": 0.0, "band_gap_with_spin_orbit_eV": 0.0, "magnetic_order": "none"}, "notes_on_the_results": {"notes": ["When HSE06 is made self-consistent with spin–orbit coupling, there is still no gap."]}, "run_times": {"this_property": ["HSE06 single point with band energies (20 atoms, 32 k-points, bands at 6 k-points): 39 s on 32 vCPUs (AMD EPYC).", "HSE06 single point (20 atoms, 32 k-points): 31 s on 32 vCPUs (AMD EPYC).", "r²SCAN+SOC single point with band energies (20 atoms, 60 k-points, with a search for the band edges over many further k-points): 84 s on 16 vCPUs (AMD EPYC).", "HSE06+SOC single point with band energies (20 atoms, 32 k-points, bands at 3 k-points): 7.5 min on 16 vCPUs (AMD EPYC).", "r²SCAN single point (20 atoms, 20 k-points): 13 s on 4 vCPUs (AMD EPYC).", "r²SCAN single point (20 atoms, 216 k-points): 19 s on 16 vCPUs (AMD EPYC).", "r²SCAN single point with band energies (20 atoms, 96 k-points, bands at 102 k-points): 21 s on 16 vCPUs (AMD EPYC).", "Together these used 3.2 vCPU-hours."]}}